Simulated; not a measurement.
{"formula": "NiSi", "space_group": "Pnma", "property": "Seebeck coefficient against doping and temperature", "of": {"carriers": "electrons"}, "method": {"name": "Boltzmann equation at a constant relaxation time, on r²SCAN's bands with spin–orbit coupling", "program": "The DFT code and BoltzTraP2 26.3.1", "known_error": "In our tests on six undoped semimetals at 300 K, it had the wrong sign in four, and missed the measured coefficients by 9 to 177 μV/K. In later tests with the DFT code on ScAs and WSi₂, whose bands overlap by over 1 eV, it had the right signs, and missed their small coefficients by up to 7 μV/K. Our only test on a doped crystal whose bands overlap by over 0.1 eV in r²SCAN was Cu₃SbSe₄, which is really a semiconductor, and there it missed measured coefficients by up to 340 μV/K."}, "notes": ["Each mass is that of one parabolic band with as many electrons and the same conductivity or Seebeck coefficient. Those are of the electrons alone, and count the undoped crystal's own among them.", "The values without an axis are for grains of all orientations side by side.", "While one sign of carrier conducts, the coefficient depends on how the relaxation time changes with energy, and not on its length. The second set of values has scattering in proportion to the density of states, which in doped crystals missed measurements by more, nearly always falling short, and sometimes had the wrong sign. Among undoped semimetals it had the measured sign in CoSi, NbP, NbAs, TaAs and ScAs, but on r²SCAN's bands not in Fe₂VAl.", "Doping only moves the Fermi level in the static crystal's bands, which is crude at 10²¹ per cm³. Phonon drag and polarons are left out, and whether the crystal can be so doped or so heated isn't calculated."], "caution": "Some of these results are doubtful; see the notes after them.", "values": {"seebeck_coefficient_microvolt_per_K": null}, "structure": {"cell": {"a": 5.104, "b": 3.354, "c": 5.558}, "sites": [["Ni", "4c", 0.0078, 0.25, 0.1888], ["Si", "4c", 0.1787, 0.25, 0.5841]], "relaxed_in": "r²SCAN", "starting_structure": "a measured one from the Crystallography Open Database"}, "ground_state": {"method": "r²SCAN", "program": "dft", "energy_above_hull_meV_per_atom": 0, "magnetic_order": "none"}, "notes_on_the_results": {"notes": ["The interpolation misses further points by about 33 meV and puts a band edge 103 meV beyond every calculated level, which is more than our check allows. So the figures are only a guide, and aren't counted as this crystal's values.", "The undoped crystal's own electrons and holes change the coefficient by 10 μV/K or more up to 10²¹ per cm³ at 300 K, up to 10²¹ at 600 K and up to 10²¹ at 900 K, and the second set's often at heavier doping and lower temperature too. Those values hang on the overlap, and on giving electrons and holes the same relaxation time.", "The bands have an overlap of 2.10 eV, against an overlap of 1.92 eV without spin–orbit coupling. A narrow gap or an overlap can change much with the method, and these results with it.", "Within 0.3 eV of their bottom, the conduction bands have minima at a point near k = (0, 0.41, 0) (2 valleys). Here k is in the reciprocal axes of the conventional cell. Valleys with a barrier of under 15 meV between them count as one.", "BoltzTraP2 interpolated the bands from 740 k-points that symmetry leaves distinct, and misses further points in and around the overlap by about 33 meV.", "If the real crystal has a gap, even HSE06 may leave it too narrow or closed, since the structure was relaxed without one, which can move the bonds that set it.", "The undoped values hang on the overlap, and the coefficient above all on the assumption that electrons and holes have the same relaxation time.", "The highest power factor is sought among the dopings of 10¹⁷ to 10²¹ per cm³ that give the coefficient the carriers' own sign, and leave the Fermi level within 0.5 eV of the overlap. At 600 and 900 K it is still rising at one of those limits. At 300, 600 and 900 K its coefficient is under 100 μV/K in size, so the carriers' own conduction of heat would leave a poor thermoelectric.", "The remaining notes are on the crystal's structure and ground state.", "Learned potentials relaxed some other structures of this formula and put them higher, and DFT didn't calculate them, so one may still be lower."]}, "run_times": {"this_property": ["r²SCAN+SOC single point with band energies, 4 runs (8 atoms, 540 k-points): from 16 s (bands at 81 k-points) to 25 s (bands at 278 k-points) on 16 vCPUs (AMD EPYC), summing to 82 s.", "BoltzTraP2, band interpolation and Boltzmann transport (8 atoms, 10 bands, 740 irreducible k-points): 40 s on 4 vCPUs (Intel Xeon).", "BoltzTraP2, band interpolation and search for valleys (8 atoms, 10 bands, 740 irreducible k-points): 33 s on 4 vCPUs (Intel Xeon).", "Together these used 27 vCPU-minutes."]}}